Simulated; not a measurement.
{"formula": "Mg2CdZn2S5", "space_group": "I-4m2", "property": "dielectric response", "method": {"name": "r²SCAN perturbation theory, at 0 K", "program": "dft", "known_error": "In our tests against measurements, in r²SCAN, electronic permittivities of main-group and closed-shell compounds were typically 4% too high (65 crystals), and static ones under 20 were 4% off (85, mostly measured at room temperature)."}, "notes": ["The indices and the reflectance, at normal incidence, hold well below the gap and above the vibrations, and the polarisability is by Clausius and Mossotti's relation. A single permittivity is a mean over directions, and the single index and the reflectance follow from the mean electronic permittivity. The principal indices are listed lowest first, and the birefringence is their spread.", "Tensors have x along a and y in the plane of a and b, and a Born tensor is that of the atom at its site's listed position, with a row for each direction of the field. An element's sites are numbered in the structure's order.", "The listed frequencies are harmonic, at Γ and transverse, with each degenerate set given once. Stability away from Γ wasn't calculated.", "The static permittivity is for a cell that keeps its shape, so it leaves out any part from a piezoelectric strain.", "The remaining notes are on the crystal's structure and ground state.", "The gap in r²SCAN is typically 20 to 30% too narrow, by our tests."], "structure": {"cell": {"a": 3.943, "c": 28.148}, "sites": [["Mg", "4e", 0, 0, 0.3931], ["Cd", "2a", 0, 0, 0], ["Zn", "4e", 0, 0, 0.2041], ["S", "2c", 0, 0.5, 0.25], ["S", "4f", 0, 0.5, 0.0562], ["S", "4f", 0, 0.5, 0.6581]], "relaxed_in": "r²SCAN", "starting_structure": "a calculated one, made by putting other elements into a structure from the Materials Project or the Crystallography Open Database and relaxing it with the learned potential PET-OMat"}, "values": {"static_permittivity": 7.73, "electronic_permittivity": 4.7, "ionic_permittivity": 3.04, "refractive_index": 2.17, "principal_refractive_indices": [2.156, 2.172, 2.172], "birefringence": 0.017, "reflectance_below_the_gap": 0.136, "electronic_polarisability_Å3_per_formula_unit": 28.8, "static_permittivity_tensor": [[7.85, 0, 0], [0, 7.85, 0], [0, 0, 7.5]], "electronic_permittivity_tensor": [[4.72, 0, 0], [0, 4.72, 0], [0, 0, 4.65]], "born_charges_e": [{"site": "Mg", "mean": 1.95, "tensor": [[1.79, 0, 0], [0, 1.84, 0], [0, 0, 2.22]]}, {"site": "Cd", "mean": 2.08, "tensor": [[2.09, 0, 0], [0, 2.09, 0], [0, 0, 2.06]]}, {"site": "Zn", "mean": 1.98, "tensor": [[2.12, 0, 0], [0, 2.11, 0], [0, 0, 1.72]]}, {"site": "S1", "mean": -1.93, "tensor": [[-2.06, 0, 0], [0, -2.06, 0], [0, 0, -1.68]]}, {"site": "S2", "mean": -2.01, "tensor": [[-1.82, 0, 0], [0, -2.07, 0], [0, 0, -2.13]]}, {"site": "S3", "mean": -2.0, "tensor": [[-2.22, 0, 0], [0, -1.79, 0], [0, 0, -1.99]]}], "infrared_active_frequencies_cm-1": [48, 76, 90, 99, 106, 215, 248, 262, 290, 294, 313, 345, 347, 368], "permittivity_that_each_adds": [0.03, 0.03, 0.06, 0.0, 0.03, 0.25, 0.38, 0.93, 0.07, 0.4, 0.02, 0.22, 0.33, 0.29], "other_optical_frequencies_cm-1": [132, 218, 308, 416], "highest_polar_longitudinal_frequency_cm-1": 416}, "ground_state": {"method": "r²SCAN", "program": "dft", "energy_above_hull_meV_per_atom": 26, "magnetic_order": "none"}, "notes_on_the_results": {"notes": ["Of the 3.04 that the ions add to the mean permittivity, 0.93 comes from the vibration at 262 cm⁻¹ (kinetic energy 73% S and 27% Zn), 0.40 from that at 294 cm⁻¹ (78% S and 12% Mg) and 0.38 from that at 248 cm⁻¹ (84% S and 15% Cd). The lowest vibration that adds 0.1 or more is at 215 cm⁻¹ (43% S, 23% Cd, 18% Mg and 17% Zn), and adds 0.25. The polar vibrations' mean frequency, weighted by what each adds and taken over inverse squares, is 249 cm⁻¹. That leaves out those under 90 cm⁻¹, which together add only 0.06.", "The lowest optical vibration's kinetic energy is 55% Cd, 25% Zn and 20% S, and the highest one's 60% Mg and 39% S."]}, "run_times": {"this_property": ["r²SCAN DFPT Γ-point phonons, permittivity and Born charges with their ground state (10 atoms, 81 k-points, further k-points of its own for the field's response): 95 s on 4 vCPUs (Intel Xeon Platinum 8488C)."]}}